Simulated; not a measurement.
{"formula": "TlCuCr4Se8", "space_group": "F-43m", "property": "magnetic ground state among collinear orders", "method": {"name": "r²SCAN", "program": "dft", "known_error": "On metals of V to Ni other than oxides and halides in our tests, it told rightly whether a magnet has a net moment or is an antiferromagnet in 82 of 96, made strong magnets' net moments 14% too large on average, and gave moments to 13 of 22 that have no magnetic order. Its competing phases and elements may have used any of our builds. Put on one zero, their energies agreed within 0.13 meV per atom in nine of ten, but about one magnetic run in fifty ended in another state."}, "notes": ["The moments are spins alone, and a site's is that within a sphere whose radius is about 0.4 of its atom's shortest bond.", "A label such as Se1 counts that element's sites, in the structure's order.", "The values with spin–orbit coupling rest on a further run, with no atom moved and the spins started along c. All the others leave it out.", "The polarisation is averaged over about 0.1 eV.", "Moments that are too large can reverse the polarisation's sign, as they do in iron.", "In our tests r²SCAN made most magnetic metals' net moments too large, a few by over half. A weak moment can be several times too large, and even a large one may not be real."], "caution": "Some of these results are doubtful; see the notes after them.", "values": {"magnetic_order": "ferromagnetic", "kind_of_order_is_decided_in_this_method": true, "net_moment_μB_per_formula_unit": 11.95, "magnetisation_T": 0.46, "site_moments_μB": {"Cu": -0.09, "Cr": 2.94, "Se1": -0.11, "Se2": -0.08}, "spin_polarisation_at_fermi_level_percent": 73, "with_spin_orbit": {"sizes_of_spin_moments_μB": {"Cr": 2.94}, "net_spin_moment_μB_per_formula_unit": 11.96}, "without_it_on_the_same_k_points": {"sizes_of_spin_moments_μB": {"Cr": 2.94}, "net_spin_moment_μB_per_formula_unit": 11.97}, "list_of_orders": [{"order": "parallel spins", "energy_meV_per_magnetic_atom": 0}, {"order": "spins opposed in none of the Cr–Cr pairs at 3.64 Å, half at 3.92 Å and half at 6.55 Å", "energy_meV_per_magnetic_atom": 8.0}, {"order": "spins opposed in none of the Cr–Cr pairs at 3.64 Å, 2/3 at 3.92 Å and 2/3 at 6.55 Å", "energy_meV_per_magnetic_atom": 12.0}, {"order": "spins opposed in 2/3 of the Cr–Cr pairs at 3.64 Å, none at 3.92 Å and 2/3 at 6.55 Å", "energy_meV_per_magnetic_atom": 17.7}]}, "structure": {"cell": {"a": 10.686}, "sites": [["Tl", "4a", 0, 0, 0], ["Cu", "4c", 0.25, 0.25, 0.25], ["Cr", "16e", 0.6203, 0.6203, 0.6203], ["Se", "16e", 0.3833, 0.3833, 0.3833], ["Se", "16e", 0.8583, 0.8583, 0.8583]], "relaxed_in": "r²SCAN", "starting_structure": "a calculated one, made by putting other elements into a structure from the Materials Project or the Crystallography Open Database and relaxing it with the learned potential PET-OMat"}, "ground_state": {"method": "r²SCAN", "program": "dft", "energy_above_hull_meV_per_atom": 17}, "notes_on_the_results": {"notes": ["By their coarse meshes of k-points, the list's energies can be several meV off.", "One spin's valence bands overlap the other's conduction bands, or nearly do, so the crystal isn't a half-metal. For that and for its polarisation, the Fermi level is found with no smearing, since smearing would put it beyond both of those edges.", "This is the lowest state found from seven collinear starts. The list's distances and energies, per Cr, are from rougher runs with fewer k-points, on the structure relaxed from parallel spins. With the full k-points, and relaxed only where that promised a gain, the best other state lies 8.2 meV per Cr higher. The list leaves out further states, from +39 up.", "The majority spin has a gap of 0.23 eV, with the Fermi level within 0.05 eV of its lower edge.", "The ground state's bands, in r²SCAN, touch or overlap only slightly, and that functional can close a real gap."]}}